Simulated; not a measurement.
{"formula": "CH5O3P", "space_group": "P2_1/c", "property": "effective masses", "method": {"name": "r²SCAN+rVV10 without spin–orbit coupling or phonons, as the bare bands' conductivity masses, averaged over each edge's carriers at 300 K", "program": "The DFT code and BoltzTraP2 26.3.1"}, "notes": ["A carrier's mass is the harmonic mean over directions.", "The distance to the next band is the least at one k-point, among the states within 0.1 eV of the edge.", "A density-of-states mass gives the effective density of states at 300 K, and can lie under the conductivity mass where a band isn't parabolic.", "Values are capped at 50 mₑ. A heavier mass is only rough, and the interpolation's noise can make it far too light.", "The remaining notes are on the crystal's structure and ground state.", "In a crystal of molecules, the gap in r²SCAN+rVV10 was typically 35 to 45% narrower than by G₀W₀ in our tests."], "caution": "Some of these results are doubtful; see the notes after them.", "structure": {"cell": {"a": 14.275, "b": 5.397, "c": 10.218, "beta": 110.06}, "sites": [["C", "4e", 0.2019, 0.193, 0.4924], ["C", "4e", 0.2951, 0.7105, 0.2976], ["H", "4e", 0.0549, 0.5078, 0.1845], ["H", "4e", 0.0605, 0.6796, 0.5064], ["H", "4e", 0.1948, 0.0003, 0.4587], ["H", "4e", 0.2069, 0.2001, 0.6012], ["H", "4e", 0.2682, 0.276, 0.481], ["H", "4e", 0.2289, 0.8004, 0.2261], ["H", "4e", 0.2914, 0.7068, 0.4024], ["H", "4e", 0.3001, 0.5207, 0.2646], ["H", "4e", 0.4415, 0.1863, 0.45], ["H", "4e", 0.4451, 0.0176, 0.1327], ["P", "4e", 0.0935, 0.1407, 0.8952], ["P", "4e", 0.4046, 0.6281, 0.8045], ["O", "4e", 0.0002, 0.7606, 0.5973], ["O", "4e", 0.0966, 0.1287, 0.7442], ["O", "4e", 0.105, 0.631, 0.4515], ["O", "4e", 0.3968, 0.1443, 0.3515], ["O", "4e", 0.4005, 0.6142, 0.6501], ["O", "4e", 0.5029, 0.2552, 0.5999]], "relaxed_in": "r²SCAN+rVV10", "starting_structure": "a measured one from the Crystallography Open Database"}, "values": {"electron_mass_mₑ": 0.55, "electron_masses_by_direction_mₑ": {"at 11° from [101]": 0.53, "across that direction": 0.56}, "electron_density_of_states_mass_mₑ": 0.54, "effective_density_of_conduction_states_at_300_K_per_cm3": 1e+19, "conduction_bottom_at": "Γ", "distance_to_the_next_conduction_band_eV": 0.67, "hole_mass_mₑ": 16, "hole_masses_by_direction_mₑ": {"along b": 8.4, "at 3° from c": 18, "at 3° from the normal to the bc plane": "over 50"}, "hole_density_of_states_mass_mₑ": 10, "effective_density_of_valence_states_at_300_K_per_cm3": 8e+20, "valence_top_at": "Γ", "distance_to_the_next_valence_band_eV": 0.0}, "ground_state": {"method": "r²SCAN+rVV10", "program": "dft", "energy_above_hull_meV_per_atom": 0, "magnetic_order": "none"}, "notes_on_the_results": {"notes": ["Holes, whose edge lies at Γ: 8.40 mₑ along b, 18.3 at 3° from c and 110 at 3° from the normal to the bc plane, with a harmonic mean of 16.4. Their density-of-states mass, with all bands and valleys, is 10.0 mₑ. At the edge's own wavevector, the next band lies 0.04 eV lower. Among the states within 0.1 eV of the edge, that vertical distance falls to zero.", "The remaining notes are on the crystal's structure and ground state.", "The crystal's relaxation moved far from the starting structure.", "Its volume ends 10% smaller and its cell's b ends 6% shorter than in the measured structure from which it began. The calculation leaves out thermal and zero-point expansion."], "on_the_method": {"known_error": "We have no test on crystals of molecules or on bands as narrow as its holes', whose masses depend strongly on the functional, and whose real carriers often hop as small polarons."}}, "run_times": {"this_property": ["r²SCAN+rVV10 single point with band energies, 5 runs (80 atoms, 18 k-points): from 33 s (bands at 28 k-points) to 6.1 min (bands at 320 k-points) on 16 vCPUs (Intel Xeon), summing to 12 min.", "BoltzTraP2, band interpolation and Boltzmann transport (80 atoms, 17 bands, 233 irreducible k-points): 6 s on 4 vCPUs (AMD EPYC).", "Together these used 3.1 vCPU-hours."]}}